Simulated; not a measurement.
{"formula": "CaIr2Ga2", "space_group": "I4/mmm", "property": "plasma frequency and Fermi velocity", "method": {"name": "r²SCAN", "program": "The DFT code and BoltzTraP2 26.3.1", "known_error": "In our tests on 28 metals, its plasma frequencies missed the measured ones by 13% in the median and were mostly too high, most of all in the magnets Fe and FeSn, at 1.7 and 2.6 times the measured."}, "notes": ["BoltzTraP2 interpolated the bands from 1391 irreducible k-points. The sums over the Fermi surface are at 300 K, without spin–orbit coupling. The plasma frequency is Drude's, unscreened. All electrons are taken to have one mean free path λ, which isn't calculated. Correlations that make electrons heavier are left out."], "values": {"plasma_frequency_eV": 3.08, "rms_fermi_velocity_1e5_m_per_s": 5.51, "resistivity_times_mean_free_path_1e-16_ohm_m2": 30.0, "lowest_plasma_frequency_eV": 2.29, "highest_plasma_frequency_eV": 3.41, "resistivity_times_mean_free_path_along_best_axis_1e-16_ohm_m2": 24.8, "resistivity_times_mean_free_path_along_worst_axis_1e-16_ohm_m2": 51.5}, "structure": {"cell": {"a": 4.266, "c": 9.958}, "sites": [["Ca", "2a", 0, 0, 0], ["Ir", "4d", 0, 0.5, 0.25], ["Ga", "4e", 0, 0, 0.3719]], "relaxed_in": "r²SCAN", "starting_structure": "a calculated one from the Alexandria database"}, "ground_state": {"method": "r²SCAN", "program": "dft", "energy_above_hull_meV_per_atom": 0, "magnetic_order": "none"}, "notes_on_the_results": {"notes": ["The plasma frequency is 3.41 eV in the ab plane and 2.29 along c, with a root mean square of 3.08. On their own k-mesh, these sums have 0.22 states per eV and atom at the Fermi level.", "The resistivity times λ is 24.8 × 10⁻¹⁶ Ω m² in the ab plane and 51.5 along c, with a harmonic mean of 30.0."]}, "run_times": {"this_property": ["r²SCAN single point with band energies, 5 runs (5 atoms, 512 k-points): from 14 s (bands at 210 k-points) to 21 s (bands at 89 k-points) on 4 vCPUs (Intel Xeon), summing to 89 s.", "r²SCAN single point with band energies, 2 runs (5 atoms, 512 k-points): 7 s (bands at 556 k-points) and 12 s (bands at 1,391 k-points) on 16 vCPUs (AMD EPYC).", "BoltzTraP2, band interpolation and Boltzmann transport, 4 runs (5 atoms, 5 bands): from 6 s (210 irreducible k-points) to 17 s (1,391 irreducible k-points) on 4 vCPUs, summing to 40 s.", "Together these used 14 vCPU-minutes."]}}